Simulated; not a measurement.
{"property": "capture of carriers at a defect's level", "host": "orthorhombic Si₂N₂O", "formula": "Si2N2O", "space_group": "Cmc2_1", "defect": "Ni on a site of Si", "symbol": "Ni_Si", "level": "(0/-1)", "series": ["Capture at the levels of Ni_Si in orthorhombic Si₂N₂O", "Capture at the (0/-1) level of Ni_Si in orthorhombic Si₂N₂O, alone and with a neighbouring defect", "Capture at the (0/-1) level of defects on a site of Si in orthorhombic Si₂N₂O", "Capture at the (0/-1) level of Ni on a cation's site, in several hosts"], "method": "Every value is calculated by DFT, and not measured, in our plane-wave PAW DFT code. Each is under its method's name: the screened hybrid HSE06; DD-r²SCAN, which is r²SCAN with a share of 1/ε∞ = 0.311 of unscreened exact exchange; the middle-range hybrid HISS; or plain r²SCAN, whose gap is too narrow. The cell has 160 sites, on r²SCAN's lattice, with one mean-value k-point and smooth cutoffs centred on 510 eV (HSE06 and HISS) and 540 eV (DD-r²SCAN and r²SCAN). Each charge's start came from a search of many sites, shapes and spins in r²SCAN and HSE06. HSE06 relaxed those starts. To find two states that a downhill path joins, one charge's structure is then given the other charge and relaxed. Each method relaxed both states at those spins, and followed each along the line through the minima, with closed shells kept unpolarised. Lower electronic states were searched for at both minima's structures, and not at the other points. The points take a looser SCF tolerance than the default, which moved a test's energy by under 0.2 meV. Where the carrier leaves its orbital on the defect, the difference of the two curves is extended as a straight line. Levels have Kumagai and Oba's correction (Phys. Rev. B 89, 195205), and count from that method's own band edges. The ions beyond the cell are added, as a second vibration that a point charge displaces, to the relaxation energies, Huang–Rhys factors, light, barriers and cross-sections. Cross-sections follow Alkauskas, Yan and Van de Walle (Phys. Rev. B 90, 075202), on each method's anharmonic curves. All take HSE06's electron–phonon coupling with the bands within 26 meV of the edge, uncorrected for the cell's charge, and a point charge's Sommerfeld factor at HSE06's harmonic mean mass. That analysis is by our own code. There is no spin–orbit coupling, dispersion term, vibrational entropy or narrowing of the gap by vibrations.", "lab_check": {"result": "This kind missed most of the marks that were set before it was compared with measurements. Only its levels passed. The figures are HSE06's, mostly for Si, Ge and GaN, and no gate oxide or silicon nitride was checked.", "levels": "Passed in HSE06 and DD-r²SCAN, and missed in the other two. 55 of 57 were found, and missed by 0.13 eV on average (10% of the gap), and by up to 0.67. DD-r²SCAN's missed by 0.13, HISS's by 0.18 and r²SCAN's by 0.28. Differences within a host missed by 0.14 eV, which is 90% of their mean size, though those over 0.2 eV had the right sign in 93% of pairs. The only three in oxides (Ga₂O₃ and ZnO) were all about 0.4 eV too shallow (34 to 71% of their depth). HSE06's gaps of GaN and AlN are 8% too narrow, and the other hybrids' 5 to 16% too wide. Oxides' gaps may be further off.", "relaxation_energies": "Missed. 20 were too large by 0.17 eV on average (53% of the measured mean), as an offset and not a factor, and the other hybrids' were larger still. In GaN about 0.07 eV of that comes from how the measured ones are defined. Changes within a host were good to 28%, and those over 0.1 eV had the right sign in 96% of pairs. Ten phonon energies were 37% too low, largely as they leave out the ions beyond the cell.", "light": "Missed. All 16 energies were too low, by 0.45 eV on average (17%; DD-r²SCAN's missed by 12% and HISS's by 11%) and by up to 1.3 in ZnO, though changes over 0.2 eV within a host all had the right sign. Ten widths in GaN were within 11% on average, but their order was unreliable.", "cross_sections": "Missed badly. 30 of 44 got a value. The 16 that release under three times their relaxation energy were off by a median factor of 10, and by up to 10⁵. The other 14 were off by a median factor of about 6,000, and by up to 10¹⁰ or more, nearly all too low, as were all 7 at attractive centres.", "barriers": "Missed. The cross-sections' own had a value for only 11, which missed by 0.02 eV on average, or as much as their size. Of the 16 classical barriers on the curves, 8 were under 0.1 eV, and the rest were 0.12 to 2.3 eV. So a high barrier or a small cross-section here doesn't show that the real capture is slow."}, "known_error": "A random sample, of 69 levels of 25 defects, was repeated in HSE06 in a cell about twice as large, at one k-point. In gaps over 2 eV the levels moved by 0.3% of the gap on average, the relaxation energies by 1.5% of their mean and the barriers by 5% of theirs. In narrower gaps those were 1.3%, 7% and 27%, the last mostly in a few cases. Cross-sections typically moved under twofold, but at worst by over 10⁵ (in Ge). By the later, fuller set of those repeats, about one in nine distances between the minima, and one in seven Huang–Rhys factors, moved by 10% or more. Searching 26 crossings in all coordinates changed their barriers by about 20% of their mean, and lowered 5 by over 0.1 eV. In a small cell, VASP's HSE06 repeated 172 sums of the two relaxation energies to 0.3% of their mean in the wider gaps, and to 0.5% in the narrower. In one more it ended in another electronic state, and was 55% higher. A barrier that rests on an extended curve is rough. Searching 47 defects again, with three times the random moves, found a state that was over 0.1 eV lower at 5 of their 154 stable charges (3%), all in oxides.", "definitions": "Q is the mass-weighted distance along the straight line from the higher charge's minimum (x = 0) to the lower's (x = 1). A charge's relaxation energy is its energy at the other's structure above its own minimum. Its phonon energy is from the cell's curvature along Q about that minimum, and its Huang–Rhys factor counts the phonons in its relaxation. A barrier on the curves is the least classical energy at which the two states meet, with the carrier at its band's edge. Tunnelling or a crossing off the line can make a real activation energy far lower, and a repulsive centre's field adds to it. Marcus's is (released − λ)²/4λ, for the mean relaxation energy λ, where the two are within twofold. A capture is inverted if it releases more than the final charge's relaxation energy. Light's energies are vertical ones, between the level and that band's edge. They're given where they lie in the gap and both charges keep the carrier on the defect, and don't show that it glows. A width is at half height, for a Gaussian. It takes one vibration along the line for all those in the cell, and so is narrower than they would give wherever soft and stiff ones both take part. A cross-section is for direct capture by many phonons alone, into one final structure, and is the coefficient over √(3kT/m), with the density-of-states mass. It leaves out capture through excited or hydrogen-like states, other vibrations, Auger capture and light, so a real one can be far larger. The carrier is taken to be in its band, though many oxides trap holes by themselves. A host's atom between the sites, with an empty site beside it, has sometimes just swung aside by about 1 Å, with its bonds whole. A small v is a vacancy.", "notes_with_values_in_HSE06_unless_they_name_another_method": ["Some of these results are doubtful; see the notes after them."], "band_gap_eV": {"HSE06": 6.6, "DD-r²SCAN": 8.05, "HISS": 7.43, "r²SCAN": 5.63}, "level_above_valence_band_eV": {"HSE06": 1.09, "DD-r²SCAN": 1.91, "HISS": 1.51, "r²SCAN": 0.82}, "distance_between_the_minima_u½Å": {"HSE06": 1.11, "DD-r²SCAN": 1.29, "HISS": 1.27, "r²SCAN": 0.86}, "longest_move_of_an_atom_Å": {"HSE06": 0.1, "DD-r²SCAN": 0.1, "HISS": 0.09, "r²SCAN": 0.08}, "part_of_each_relaxation_energy_from_ions_beyond_the_cell_eV": 0.24, "states": [{"charge": 0, "net_spin_μB": 4, "structure_in_HSE06": "One Ni lies on a 4-fold site of Si, with 1 O at 1.77 Å and 3 N at 1.83 to 1.90 Å.", "relaxation_energy_eV": {"HSE06": 0.69, "DD-r²SCAN": 0.91, "HISS": 0.9, "r²SCAN": 0.53}, "phonon_energy_meV": {"HSE06": 56, "DD-r²SCAN": 58, "HISS": 58, "r²SCAN": 58}, "Huang_Rhys_factor": {"HSE06": 9.8, "DD-r²SCAN": 13.0, "HISS": 13.0, "r²SCAN": 6.8}}, {"charge": -1, "net_spin_μB": 3, "structure_in_HSE06": "One Ni lies on a 4-fold site of Si, with 1 O at 1.78 Å and 3 N at 1.87 to 1.88 Å.", "relaxation_energy_eV": {"HSE06": 0.81, "DD-r²SCAN": 1.01, "HISS": 1.0, "r²SCAN": 0.59}, "phonon_energy_meV": {"HSE06": 64, "DD-r²SCAN": 65, "HISS": 65, "r²SCAN": 63}, "Huang_Rhys_factor": {"HSE06": 11.0, "DD-r²SCAN": 14.0, "HISS": 13.0, "r²SCAN": 7.3}}], "electron_capture": {"reaction": "Ni_Si(0) + e⁻ → Ni_Si(-1)", "centre": "neutral", "energy_released_eV": {"HSE06": 5.51, "DD-r²SCAN": 6.13, "HISS": 5.92, "r²SCAN": 4.8}, "barrier_rests_on_an_extended_curve_in": "HSE06, DD-r²SCAN and HISS", "barrier_on_the_curves_eV": {"HSE06": "over 2.5", "DD-r²SCAN": "over 2.5", "HISS": "over 2.5", "r²SCAN": "over 2.5"}, "Marcus's_barrier_eV": {"HSE06": "over 2.5", "DD-r²SCAN": "over 2.5", "HISS": "over 2.5", "r²SCAN": "over 2.5"}, "emitted_light_eV": {"HSE06": 4.7, "DD-r²SCAN": 5.13, "HISS": 4.92, "r²SCAN": 4.22}, "its_width_at_0_K_eV": {"HSE06": 0.62, "DD-r²SCAN": 0.66, "HISS": 0.66, "r²SCAN": 0.55}, "absorbed_light_that_frees_the_carrier_eV": {"HSE06": 6.2, "DD-r²SCAN": 7.04, "HISS": 6.82, "r²SCAN": 5.33}, "doubts_on_the_cross_section": "In HSE06 the capture releases over three times its relaxation energy, where one vibration gives far too little, and other routes usually take over.", "direct_multiphonon_cross_section_at_300_K_cm²": {"HSE06": "under 1e-24", "DD-r²SCAN": "under 1e-24", "HISS": "under 1e-24", "r²SCAN": "under 1e-24"}, "in_HSE06": {"coupling_eV_per_u½Å": 0.029, "coupling_taken_at": "Ni_Si(-1)", "Sommerfeld_factor_at_300_K": 1.0}}, "hole_capture": {"reaction": "Ni_Si(-1) + h⁺ → Ni_Si(0)", "centre": "attractive", "energy_released_eV": {"HSE06": 1.09, "DD-r²SCAN": 1.91, "HISS": 1.51, "r²SCAN": 0.82}, "barrier_rests_on_an_extended_curve_in": "HSE06, DD-r²SCAN, HISS and r²SCAN", "barrier_on_the_curves_eV": {"HSE06": 0.07, "r²SCAN": 0.05}, "Marcus's_barrier_eV": {"HSE06": 0.04, "DD-r²SCAN": 0.24, "HISS": 0.08, "r²SCAN": 0.03}, "emitted_light_eV": {"HSE06": 0.4, "DD-r²SCAN": 1.01, "HISS": 0.61, "r²SCAN": 0.3}, "its_width_at_0_K_eV": {"DD-r²SCAN": 0.6}, "absorbed_light_that_frees_the_carrier_eV": {"HSE06": 1.9, "DD-r²SCAN": 2.92, "HISS": 2.51, "r²SCAN": 1.41}, "doubts_on_the_cross_section": "A value over 1.8e-14 cm² passes what s-wave scattering allows at 300 K, so it only shows that the capture is very fast.", "direct_multiphonon_cross_section_at_300_K_cm²": {"HSE06": 4.1e-14, "DD-r²SCAN": 9.8e-16, "HISS": 2e-14, "r²SCAN": 4e-14}, "its_range_among_the_hybrids_in_decades": 1.6, "in_HSE06": {"coupling_eV_per_u½Å": 0.025, "coupling_taken_at": "Ni_Si(0)", "Sommerfeld_factor_at_300_K": 41.0, "coefficient_at_300_K_cm³_per_s": 3.2e-07, "cross_section_cm²": {"150 K": 7.6e-14, "450 K": 3.1e-14}, "its_activation_energy_near_300_K_eV": -0.02}}, "agreement_between_methods": {"the_level_lies": {"in the gap's lower half": "HSE06, DD-r²SCAN, HISS and r²SCAN"}, "the_lower_barrier_on_the_curves_is": {"the hole's": "HSE06, DD-r²SCAN, HISS and r²SCAN"}, "the_electron's_capture_is": {"inverted": "HSE06, DD-r²SCAN, HISS and r²SCAN"}, "the_hole's_capture_is": {"inverted": "HSE06, DD-r²SCAN, HISS and r²SCAN"}, "range_of_λ_among_the_hybrids_as_percent_of_its_mean": 23}, "atoms_in_HSE06": {"orbital_that_takes_the_carrier": "By Löwdin's projections at x = 0.5 and one k-point, which can make like atoms differ, it has 52% on N3 (mostly p), 11% on Ni1 (mostly d) and 10% on N1 (mostly p), and 2% on the half of the atoms that is furthest from the defect.", "bonds_and_near_distances_that_change_most_Å_from_0_to_-1": ["Si2–N3 1.763 → 1.679", "N3–Si1 1.756 → 1.676", "N1–Ni1 1.835 → 1.867", "N2–Ni1 1.851 → 1.881", "N3–Ni1 1.898 → 1.871", "Si1–N4 1.711 → 1.736"], "columns": "atom | place at x = 0, in Å from the defect's middle | move to x = 1, in Å | moments at x = 0 and 1, in μB | Bader charges likewise", "nearest_atoms": ["Ni1 | 0.00 0.00 0.00 | 0.02 0.00 -0.06 | 2.06 2.06 | 1.43 1.46", "O1 | 1.69 0.47 0.24 | 0.01 0.01 0.06 | 0.21 0.19 | -1.44 -1.46", "N1 | -1.13 1.25 0.72 | -0.01 -0.01 -0.01 | 0.27 0.17 | -2.03 -2.12", "N2 | -0.42 -1.66 0.71 | 0.02 0.00 0.00 | 0.24 0.17 | -2.06 -2.13", "N3 | -0.50 -0.23 -1.82 | 0.08 0.03 -0.05 | 0.74 0.17 | -1.61 -2.13", "Si1 | -1.39 1.09 -2.54 | 0.05 -0.06 0.03 | 0.05 0.02 | 3.23 3.24", "Si2 | -0.04 -1.77 -2.54 | -0.01 0.06 0.03 | 0.05 0.02 | 3.23 3.24", "N4 | -0.97 2.55 -1.75 | -0.01 0.01 0.00 | 0.02 0.00 | -2.38 -2.39", "O2 | 1.53 -1.97 -2.25 | 0.00 -0.09 -0.02 | 0.02 0.00 | -1.68 -1.69"]}, "curves_in_HSE06": {"columns": "x | Q in u½Å | the cell's energy in eV above its own minimum, of Ni_Si(0) | of Ni_Si(-1). Brackets mark a point that the curve leaves out, as one charge's electrons are changing their state there or before it, and a dash one that wasn't obtained.", "points": ["-2.41 | -2.68 | 2.589 | (5.631)", "-1.75 | -1.95 | 1.392 | 3.852", "-1.14 | -1.26 | 0.596 | 2.424", "-0.55 | -0.61 | 0.141 | 1.324", "0.00 | 0.00 | 0.000 | 0.569", "0.25 | 0.28 | 0.029 | 0.325", "0.50 | 0.56 | 0.115 | 0.146", "0.75 | 0.83 | 0.256 | 0.037", "1.00 | 1.11 | 0.447 | 0.000", "1.49 | 1.65 | (0.875) | 0.146", "1.98 | 2.21 | – | 0.608", "2.48 | 2.76 | – | 1.406", "3.00 | 3.33 | – | 2.605"]}, "host_crystal": {"primitive_cell_Å": ["0.0000 0.0000 4.8559", "4.4423 2.7505 0.0000", "-4.4423 2.7505 0.0000"], "supercell_matrix": [[-2, 2, 1], [-2, -2, -1], [0, -2, 1]], "nearest_image_Å": 13.5, "means_over_directions_in_r²SCAN": {"optical_permittivity": 3.21, "static_permittivity": 5.98, "mean_longitudinal_optical_phonon_meV": 130}, "masses_of_one_band_and_valley_in_HSE06": {"electron": {"density_of_states": 0.46, "harmonic_mean": 0.46}, "hole": {"density_of_states": 2.3, "harmonic_mean": 2.3}}}, "notes_on_the_results": {"notes_with_values_in_HSE06_unless_they_name_another_method": ["In the search for starts Ni_Si(0) had another spin within 0.1 eV, so its spin is undecided."]}, "run_times": ["HSE06 relaxation and search for lower electronic states in our DFT code, 3 runs (160 atoms): 25 to 43 s each on one H100.", "HSE06 in our DFT code: both charges' relaxations, the points of both curves, and the searches for lower electronic states (160 atoms): 212 s on one H100.", "HSE06 relaxation of the perfect supercell, and band edges in the primitive cell, in our DFT code (160 atoms): 15 s on one H200.", "HSE06 electron–phonon couplings with the band edges in our DFT code (160 atoms): 165 s on one H100.", "DD-r²SCAN in our DFT code: both charges' relaxations, the points of both curves, and the searches for lower electronic states (160 atoms): 332 s on one H100.", "DD-r²SCAN relaxation of the perfect supercell, and band edges in the primitive cell, in our DFT code (160 atoms): 26 s on one H200.", "HISS in our DFT code: both charges' relaxations, the points of both curves, and the searches for lower electronic states (160 atoms): 318 s on one H100.", "HISS relaxation of the perfect supercell, and band edges in the primitive cell, in our DFT code (160 atoms): 36 s on one H200.", "r²SCAN in our DFT code: both charges' relaxations, the points of both curves, and the searches for lower electronic states (160 atoms): 839 s on 32 vCPUs (AMD EPYC 9755).", "r²SCAN relaxation of the perfect supercell, and band edges in the primitive cell, in our DFT code (160 atoms): 18 s on 32 vCPUs (AMD EPYC)."]}